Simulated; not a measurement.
{"formula": "Ag2BeGeS4", "space_group": "I-4", "property": "point defect", "of": {"defect": "Sr on Ag's site", "site": ["Ag", "2c", 0, 0.5, 0.25]}, "method": {"name": "r²SCAN supercell at one k-point, searched from several starting structures in PBEsol, corrected for its size, and set against HSE06's band edges", "program": "VASP 6.6.1, with our DFT code for the band edges and the permittivity, and pydefect 0.10.1 for the correction", "known_error": "Twenty donors' levels were 0.15 eV from measured ones on average, but the seven deeper than 0.1 eV were 0.4 off and the worst 1.4; formation energies were 0.5 eV off for Schottky and Frenkel pairs, nearly all in halides, and a like calculation of neutral oxygen vacancies was 0.8 eV off."}, "notes": ["This Sr has its usual valence at a charge of +1, so at −1 the last electrons may be trapped on the host's atoms beside it. Only the nearest neighbours are listed, so longer bonds may be left out. HSE06 often makes so wide a gap too narrow, by a few tenths of an eV or, in the widest, by over 2 eV, so levels may lie further from one edge or both than is given, and one just inside the true gap may be missed. The edges' error also passes into the formation energies of charged states, and of those with a shallow or localised carrier.", "The remaining notes are on the crystal's structure and ground state.", "r²SCAN puts Cu's and Ag's filled d levels too high, so such a compound's gap is typically 0.6 to 1.1 eV too narrow, and can close."], "caution": "Some of these results are doubtful; see the notes after them.", "values": {"host_band_gap_eV": 2.66, "stable_charges": [1, -1], "further_charges_may_be_stable": true, "transition_levels": [{"charges": "+1/-1", "above_valence_band_eV": 2.15, "below_conduction_band_eV": 0.51}], "formation_energy_with_fermi_level_at_valence_band_top_eV": {"+1": 0.11, "-1": 4.41}, "formation_energy_with_fermi_level_in_mid_gap_eV": 1.44, "growth_for_these_energies": {"favours_the_defect": "most", "chemical_potentials_from_elements_at_0_K_eV": {"Sr": -4.65, "Ag": -0.01}, "in_equilibrium_with": ["elemental Ge", "solid BeS from the Materials Project", "solid GeS₂ from the Materials Project", "solid SrAg₂GeS₄ from OQMD"]}}, "structure": {"cell": {"a": 5.67, "c": 9.837}, "sites": [["Ag", "2a", 0, 0, 0], ["Ag", "2c", 0, 0.5, 0.25], ["Be", "2b", 0, 0, 0.5], ["Ge", "2d", 0, 0.5, 0.75], ["S", "8g", 0.194, 0.2426, 0.6193]], "relaxed_in": "r²SCAN", "starting_structure": "a calculated one, made by putting other elements into a structure from the Materials Project or the Crystallography Open Database and relaxing it with the learned potential PET-OMat"}, "ground_state": {"method": "r²SCAN", "program": "our DFT code", "energy_above_hull_meV_per_atom": 0, "magnetic_order": "none"}, "notes_on_the_results": {"notes": ["Charges from +1 to −1 were calculated, in a supercell of 48 atoms whose images lie 10.2 Å apart. There, at one mean-value k-point, away from Γ, VASP relaxed ten defect structures with PBEsol, and then, with r²SCAN, the best at each charge that the defect held. A relaxation stops, often at its first step in the second functional, once it is predicted to gain under 4 meV more in the first or 8 meV in the second, and that gain is counted. One that runs out of steps may have up to 50 meV left. The size correction (after Kumagai and Oba) uses a static permittivity of 8.9 to 9.1 by axis. Of two sites it is on the one that is lowest at a charge of +1, by 0.18 eV in PBEsol. Its other charges were started only there, and on another site its levels may differ.", "Aligned by the mean electrostatic potential, HSE06's valence-band top lies 0.50 eV below r²SCAN's, and its conduction-band bottom 0.20 eV above r²SCAN's, whose gap is 1.96 eV with the supercell's settings. Unless it is said below, a deep level stays put while those edges move, so its depth changes by that edge's shift.", "The level (+1/−1) takes more than one electron at once, but there the charge 0 lies 0.02 eV higher with its electron self-trapped (and its self-interaction taken out), so near that a negative U isn't shown.", "At a charge of +1, it has 4 S at 2.82 Å, where Ag had 4 S at 2.56 Å. At a charge of −1, it has 6 S at 2.78 to 3.08 Å and 1 Be at 3.36 Å, where Ag had 4 S at 2.56 Å, and lies 0.7 Å off the site, and one S atom has moved 0.9 Å towards the defect's site.", "The following capture's numbers are only for information, and aren't settled, since one of its two states is never stable. At a charge of 0 the defect can capture a hole from the valence-band top, which frees 2.16 eV. The atoms then move, by 8.1 amu^½ Å in mass-weighted distance, and give 0.69 eV to phonons, so the emission peaks at 1.48 eV. Of that relaxation, 0.06 eV is the correction for the cell's size, mostly for the ions' polarisation beyond it. The motion and its forces are only those within the cell. By the forces that set off that motion, the phonons' mean energy is 34 meV, and so the Huang–Rhys factor is 20. That makes the band 0.36 eV wide at half its height in the cold, and 0.47 eV at 300 K. The two states' parabolas cross 0.79 eV up, which is the classical barrier to capture without light. Any error in HSE06's gap passes into these energies. This capture is at the level (+1/0), 2.16 eV above the valence-band top and 0.50 eV below the conduction-band bottom. That isn't among the levels above, since the state at a charge of 0 misses being stable by 0.02 eV where it comes nearest. In that state the electron traps itself. 26% of its orbital is on one Ge, with 51% in all on four S nearby. The Ge's 4 bonds to S, of 2.24 Å, lengthen by between 0.13 and 0.17 Å. Farther out, one Sr at 4.89 Å moves most, by 0.64 Å inwards.", "At a charge of −1 at least one starting structure didn't settle, or rearranged the whole cell, and is left out.", "With the Fermi level at the valence-band top, the formation energy is 2.28 eV at a charge of 0. By these runs that charge is never stable."]}, "run_times": {"this_property": ["Our DFT code, r²SCAN single point (8 atoms, 4×4×4 k-mesh): 5 s on 4 vCPUs (AMD EPYC).", "Our DFT code, HSE06 single point with band energies (8 atoms, 4×4×4 k-mesh, bands at 2 k-points): 28 s on 16 vCPUs (AMD EPYC).", "Our DFT code, r²SCAN single point with band energies (8 atoms, 5×5×5 k-mesh, bands at 4 k-points): 7 s on 4 vCPUs (AMD EPYC).", "Our DFT code, r²SCAN DFPT Γ-point phonons, permittivity and Born charges with their ground state (8 atoms, 5×5×5 k-mesh, further k-points of its own for the field's response): 27 s on 16 vCPUs (AMD EPYC).", "pydefect, finite-size charge corrections, 17 runs: 2 to 3 s each on 4 vCPUs (AMD EPYC), summing to 39 s.", "Its runs, timed or not, include those on the perfect crystal, and any on an element, but not those behind its hull of competing phases."]}}